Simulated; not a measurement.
{"formula": "Zr5Sn3N", "space_group": "P6_3/mcm", "property": "orbital make-up of the electronic states", "method": {"name": "r²SCAN, with Löwdin's projections of the states", "program": "our DFT code", "known_error": "In our tests on 61 crystals, our DFT code and VASP agreed within 0.05 eV on a centre and 1 point on a share nine times in ten, but another choice of orbitals often changes a share by 10 to 60% of itself, and typically moves a centre by 0.1 eV, or by 0.3 for an early metal's d and 0.7 for a metal's p."}, "notes": ["Our DFT code projects the states on free atoms' orbitals, made orthogonal by Löwdin's method, and our own script averages over energy, so counts and shares are approximate.", "A shell's centre is the mean energy of the middle 80% of its filled states, over all its element's atoms, and its marks are the means around their 10% and 90% points. Its count includes its share of the bonds, so a formally empty shell has one too.", "What a shell has below the lowest energy that is counted, as in the 2s bands of N, O and F, is left out, so its count can be short.", "Energies are from the Fermi level, and states are counted down to −12 eV, or −17 for Sn 5s. A shell may have gaps between its marks, so its centre is a mean and needn't be a level. Weight in a distant band can pull a mark far out, and the centre too.", "Densities of states are of both spins, and are converged to about 5%, except beside narrow peaks and in dips. Those at the Fermi level are averaged over about 0.1 eV, so beside a steep edge they take in its tail.", "The rest of the states lies in shells that aren't named, such as most elements' outer s, or in no orbital, as between the atoms. Most metals' empty p shells aren't projected on, so their neighbours' counts and shares take in part of that weight.", "These states are calculated without spin–orbit coupling, which would split Sn 5p."], "structure": {"cell": {"a": 8.451, "c": 5.781}, "sites": [["Zr", "4d", "1/3", "2/3", 0], ["Zr", "6g", 0.2205, 0, 0.25], ["Sn", "6g", 0.5946, 0, 0.25], ["N", "2b", 0, 0, 0]], "relaxed_in": "r²SCAN", "starting_structure": "a calculated one from the Materials Project"}, "values": {"filled_shells": {"Zr 4d": {"electrons_per_atom": 3.0, "centre_eV": -2.11, "lower_mark_eV": -5.7, "upper_mark_eV": -0.3}, "Sn 5s": {"electrons_per_atom": 1.3, "centre_eV": -7.97, "lower_mark_eV": -9.2, "upper_mark_eV": -5.1}, "Sn 5p": {"electrons_per_atom": 3.0, "centre_eV": -2.74, "lower_mark_eV": -5.1, "upper_mark_eV": -1.2}, "N 2p": {"electrons_per_atom": 4.1, "centre_eV": -4.56, "lower_mark_eV": -5.5, "upper_mark_eV": -2.8}}, "states_at_the_fermi_level_per_eV_per_atom": 0.5, "mean_states_per_eV_per_atom_in_ranges_from_the_fermi_level": {"−1.5 to 0 eV": 0.66, "−0.3 to 0 eV": 0.63, "0 to 0.3 eV": 0.38, "0 to 1.5 eV": 0.46}, "shares_at_the_fermi_level_percent": {"Zr 4d": 86, "Sn 5p": 7, "N 2p": 2, "the rest": 5}, "states_at_the_fermi_level_per_eV_per_atom_of_its_element": {"Zr 4d": 0.78, "Sn 5s": 0.005, "Sn 5p": 0.11, "N 2p": 0.084}}, "ground_state": {"method": "r²SCAN", "program": "our DFT code", "energy_above_hull_meV_per_atom": 0, "magnetic_order": "none"}, "notes_on_the_results": {"notes": ["Within 1.5 eV of the Fermi level the density of states, per eV and atom and averaged over about 0.1 eV, is highest (1.14) at −1.45 eV. It stays above half of that from −1.68 to −1.12 eV. Within 1.5 eV of the Fermi level it is lowest (0.36) at +0.15 eV."]}, "run_times": {"this_property": ["Our DFT code, r²SCAN single point with density of states (18 atoms, 150 k-points, 972-point k-mesh for the density of states): 25 s on 16 vCPUs (AMD EPYC)."]}}